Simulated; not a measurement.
{"formula": "YGa3(BO3)4", "space_group": "R32", "property": "lattice thermal conductivity", "of": {"temperature_K": 600}, "method": {"name": "the phonons' Boltzmann equation with three-phonon, four-phonon and isotope scattering, and wave-like tunnelling between branches, on forces from r²SCAN", "program": "The DFT code, phono3py 4.13 and FourPhonon 1.3, with our own scripts for the force constants", "known_error": "In our test of r²SCAN near 300 K on 7 crystals with such strongly damped phonons, it was typically a factor of 1.4 from the measured value, and mostly too low."}, "notes": ["The crystal is taken as perfectly ordered, and any mixing of its elements on one kind of site, as in a solid solution, would usually lower the conductivity, and greatly if their masses differ widely.", "The conductivity is a mean over directions, for the perfect lattice as it is at 0 K, whether or not that survives to this temperature.", "The force constants were fitted to the forces in 70 randomly displaced supercells, with Born charges found by perturbation theory with r²SCAN.", "The strongest bonds set the cubic forces' share, which says little of a loosely held atom.", "The carriers' medians are weighted by the heat that each mode carries, and that of the free path needn't be the product of the other two. These medians follow whichever modes still carry the heat, so more scattering can raise them.", "Branches are counted from the lowest at each wavevector.", "The phonons' mesh has 375 wavevectors, and a listed mode's share of the heat is that of all its equivalent wavevectors together. The modes nearest Γ also stand for the longer waves that the mesh misses, so their shares, and those of the lowest frequencies, depend on the mesh. The four-phonon rates are sampled at random, so the lifetime and share of a mode that is scattered mostly that way can be far off.", "Tunnelling between branches is in the conductivity, and is left out of the shares of the heat and of the medians.", "An element's sites are numbered in the order in which the structure lists them.", "Wavevectors q are in the reciprocal axes of the conventional cell. After ≡ comes the shortest equivalent one.", "The remaining notes are on the crystal's structure and ground state.", "The gap in r²SCAN is typically 20 to 30% too narrow, by our tests."], "caution": "Some of these results are doubtful; see the notes after them.", "values": {"conductivity_W_per_m_K": 2.9, "conductivity_by_axis_W_per_m_K": {"a": 2.7, "b": 2.7, "c": 3.3}, "isotopically_pure_conductivity_W_per_m_K": 2.9, "conductivity_in_100_nm_grains_W_per_m_K": 2.7, "conductivity_by_axis_within_one_100_nm_grain_W_per_m_K": {"a": 2.5, "b": 2.5, "c": 2.9}, "frequency_below_which_heat_is_carried_in_100_nm_grains_cm-1": {"50%": 114, "90%": 334}, "percent_of_heat_by_the_lowest_three_branches_in_100_nm_grains": 46, "lattice_thermal_diffusivity_mm2_per_s": 0.79, "isochoric_heat_capacity_MJ_per_m3_K": 3.64, "heat_carriers": {"median_free_path_nm": 4.6, "median_speed_km_per_s": 3.1, "median_lifetime_ps": 1.3, "percent_of_heat_capacity_that_carries_half_the_heat": 1.6}, "frequency_below_which_heat_is_carried_cm-1": {"50%": 103, "90%": 297}, "percent_of_heat_by_frequency_cm-1": {"0 to 50": 12, "50 to 100": 37, "100 to 150": 21, "150 to 200": 10, "200 to 250": 7, "250 to 300": 3, "300 to 350": 1, "350 to 400": 2, "400 to 450": 2, "450 to 500": 1, "over 500": 4}, "percent_of_heat_by_branch": {"1": 13, "2": 25, "3": 12, "4": 12, "5": 5, "6": 5, "7 to 60": 27}, "modes_that_carry_the_most_heat": [{"branch": 2, "at": "q = (1/5, 0, 0)", "equivalent_wavevectors": 6, "frequency_cm-1": 36, "speed_km_per_s": 4.5, "lifetime_ps": 9.5, "percent_of_heat": 5.7}, {"branch": 3, "at": "q = (0, 0, 1/5)", "equivalent_wavevectors": 2, "frequency_cm-1": 65, "speed_km_per_s": 7.0, "lifetime_ps": 8.4, "percent_of_heat": 5.0}, {"branch": 4, "at": "q = (1/5, 0, 0)", "equivalent_wavevectors": 6, "frequency_cm-1": 68, "speed_km_per_s": 7.1, "lifetime_ps": 2.9, "percent_of_heat": 4.2}, {"branch": 2, "at": "q = (1/5, 0, 1/5)", "equivalent_wavevectors": 6, "frequency_cm-1": 52, "speed_km_per_s": 3.9, "lifetime_ps": 8.8, "percent_of_heat": 3.8}, {"branch": 2, "at": "q = (0, 1/5, 1/5)", "equivalent_wavevectors": 6, "frequency_cm-1": 53, "speed_km_per_s": 4.3, "lifetime_ps": 4.4, "percent_of_heat": 2.2}, {"branch": 2, "at": "q = (0, 0, 1/5)", "equivalent_wavevectors": 2, "frequency_cm-1": 33, "speed_km_per_s": 3.7, "lifetime_ps": 12, "percent_of_heat": 2.1}, {"branch": 5, "at": "q = (1/5, 0, 2/5)", "equivalent_wavevectors": 6, "frequency_cm-1": 136, "speed_km_per_s": 5.8, "lifetime_ps": 2.3, "percent_of_heat": 1.6}, {"branch": 1, "at": "q = (0, 0, 1/5)", "equivalent_wavevectors": 2, "frequency_cm-1": 31, "speed_km_per_s": 3.2, "lifetime_ps": 11, "percent_of_heat": 1.5}], "heat_capacity_weighted_anharmonic_linewidth_percent_of_frequency": 4.1, "cubic_forces_at_classical_thermal_displacements_percent_of_harmonic": 18, "four_phonon_percent_of_heat_carrying_phonons_scattering": 23, "tunnelling_percent_of_conductivity": 31}, "structure": {"cell": {"a": 9.45, "c": 7.433}, "sites": [["Y", "3a", 0, 0, 0], ["Ga", "9d", 0.5511, 0, 0], ["B", "3b", 0, 0, 0.5], ["B", "9e", 0.4465, 0, 0.5], ["O", "9e", 0.5919, 0, 0.5], ["O", "9e", 0.8543, 0, 0.5], ["O", "18f", 0.0272, 0.2123, 0.1832]], "relaxed_in": "r²SCAN", "starting_structure": "a calculated one from the Materials Project"}, "ground_state": {"method": "r²SCAN", "program": "dft", "energy_above_hull_meV_per_atom": 5, "magnetic_order": "none"}, "notes_on_the_results": {"notes": ["The conductivity would be 29% higher without four-phonon scattering, and unchanged in the relaxation-time approximation.", "Our own correction for the longest sound waves, which phono3py's mesh samples poorly, gives 9% of the conductivity.", "The grains' walls are taken to scatter every phonon. The conductivity in grains includes 0.88 W/(m K) of tunnelling, which was calculated again with the walls' scattering added to the modes' widths. The values by axis within one grain include tunnelling.", "Tunnelling isn't calculated again for the mean values without four-phonon scattering and with one isotope of each element, but is held at 0.88 W/(m K).", "By the fitted force constants, the lowest optical mode at Γ is 51 cm⁻¹, with 48% of its kinetic energy on O (32% on O1 and 14% on O3), 35% on Y and 15% on Ga; and the lowest mode of the waves that double the cell, at q = (0, 1/2, 1) ≡ (1/2, 1/2, 0), is 57 cm⁻¹, with 68% of its kinetic energy on O (55% on O1) and 24% on Ga. A mode can be low because its atoms are heavy, so these shares needn't show which atom is held most loosely.", "At 600 K its phonons are strongly damped. Heat then also shifts their frequencies, which is left out, and can change the value by a third or more.", "A separate calculation of its harmonic spectrum, by frozen waves, found no imaginary mode at its own wavevectors."]}, "run_times": {"this_property": ["Drawing of randomly displaced supercells: 2 s on 4 vCPUs (AMD EPYC).", "r²SCAN single point, 60 runs: from 6 s (60 atoms, 2×2×2 k-mesh) to 15 s (100 atoms, 9 k-points) on 16 vCPUs, summing to 9.2 min.", "r²SCAN single point, 14 runs: from 11 s (60 atoms, 4 k-points) to 19 s (80 atoms, 4 k-points) on 4 vCPUs (AMD EPYC), summing to 3.7 min.", "r²SCAN DFPT permittivity and Born charges with their ground state (20 atoms, 54 k-points, further k-points of its own for the field's response): 26 s on 4 vCPUs (Intel Xeon 6975P-C).", "phono3py and FourPhonon, phonon Boltzmann transport with three-phonon scattering and randomly sampled four-phonon processes, after a fit of force constants to given forces (20 atoms, 375 three-phonon q-points): 3.3 min on 16 vCPUs (AMD EPYC).", "Together these used 3.6 vCPU-hours."]}}